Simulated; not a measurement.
{"formula": "Ba2Pd3Zn", "space_group": "Pmm2", "property": "Bader charges", "method": {"name": "r²SCAN, with Bader's analysis of the density", "program": "our DFT code", "known_error": "In our tests on over 100 crystals, our DFT code's and VASP's mean charges of an element differed by 0.01 e in the median, and by about 0.3 e at most, in perchlorates, where our DFT code's match a calculation with all the electrons."}, "notes": ["Sites are numbered by element in the order of the structure's list, and are given only where an element's atoms differ by 0.05 e or more.", "A Bader charge is not an oxidation state: in a salt it's usually smaller, and in an alloy it also counts how the atoms share the space.", "Our own script averages the atoms' charges, and gives any maximum of the density on a bond between two like atoms of a non-metal or metalloid to those atoms.", "Electrons between the atoms, as in an electride, count as an atom's unless the density has a maximum there."], "values": {"mean_charges_e": {"Ba": 1.27, "Pd": -0.83, "Zn": -0.06}, "charges_of_unlike_sites_e": {"Pd1": -0.76, "Pd2": -0.9, "Pd3": -0.83}, "mean_basin_volumes_Å3": {"Ba": 27.1, "Pd": 27.3, "Zn": 21.3}}, "structure": {"cell": {"a": 4.5, "b": 4.457, "c": 7.845}, "sites": [["Ba", "1a", 0, 0, 0], ["Ba", "1b", 0, 0.5, 0.4689], ["Pd", "1c", 0.5, 0, 0.3231], ["Pd", "1c", 0.5, 0, 0.6648], ["Pd", "1d", 0.5, 0.5, 0.1329], ["Zn", "1d", 0.5, 0.5, 0.815]], "relaxed_in": "r²SCAN", "starting_structure": "a calculated one from the Alexandria database"}, "ground_state": {"method": "r²SCAN", "program": "our DFT code", "energy_above_hull_meV_per_atom": 80, "magnetic_order": "none"}, "run_times": {"this_property": ["Our DFT code, r²SCAN single point with Bader charges (6 atoms, 630 k-points): 35 s on 4 vCPUs (AMD EPYC)."]}}